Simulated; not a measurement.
{"step": "Ti(CH3)Cp2* → Ti(CH3)(Cp)* + (Cp)*", "abbreviations": {"Cp": "cyclopentadienyl, C5H5"}, "face": "C54-TiSi₂(111)", "about": "Part of a network of reactions for the thermal atomic layer deposition of TiSi2 on itself. The slab was cut from the crystal at rev-vdW-DF2's lattice (a = 4.805, b = 8.267, c = 8.541 Å), and is 6.9 Å thick, with its lowest 42% of atoms held and Si outermost. In rev-vdW-DF2 it had the lowest surface energy of 26 endings of 9 low-index faces that aren't polar, each in its smallest cell, at chemical potentials midway between those of the film's equilibria with its two neighbouring solids. In rev-vdW-DF2's tests of this slab with Cl, CO and an adatom, a finer k-mesh than the energies' moved an energy of adsorption by up to 0.01 eV (1.1%), a wider cell (where the site was the same) by 0.006 eV (0.5%), and more held layers by 0.04 eV (3.5%), where the percentages are of those energies' mean size. The film is taken to be this form of the crystal, though it may grow in another, or be amorphous.", "method": "Plane-wave PAW DFT in our DFT code. rev-vdW-DF2 made the structures and vibrations, from starts that learned potentials proposed, and r²SCAN+rVV10, optB88-vdW and RPBE are single points on those structures. optB88-vdW is close kin to rev-vdW-DF2, so their agreement shows little, and RPBE has no dispersion, so it binds large fragments too weakly. A star marks what is adsorbed. Each fragment is alone in its cell on a clean face, where a film that grows is crowded and rough. Energies are electronic, with no zero-point energy unless they say so. The slab is Ti32Si64, with its lowest 40 atoms held, in a cell of 1.82 nm² by 25 Å, with a dipole correction. Its k-mesh is 2×2 shifted for structures and 2×2 shifted for energies, which are extrapolated from a Gaussian smearing of 0.2 eV. Each energy had a search for lower electronic states. rev-vdW-DF2's also tested for a magnet, and the other methods have spin only where it found one. Wavenumbers are with the slab held still, so by the reduced mass the stretch of a bond to one of its atoms is too low, by up to about half where that atom is much the lighter. Reactants and products are each at their lowest found, and apart, from runs that aren't among those timed here. Atoms count as bonded within 1.22 times the sum of their covalent radii plus 0.1 Å, and hollows of different stacking aren't told apart.", "search": "The learned potential PET-MAD began 64 scans, and refined the lowest, which it also tried at 24 other places. Another learned potential climbed from 32 copies of the lowest tops. DFT tried 1 of the lowest paths, and a lower one may exist. Moves between sites and conformers are taken to be faster than the step. One calculator jumped between all these structures, which is the likely cause of any warning on its trajectory's energy.", "known_errors": ["Against 15 barriers of small molecules on Ru, Rh, Ir and NiAl, derived from measurements (three are those of functionals that match molecular beams, one of them RPBE), the mean absolute error was 0.41 eV (46% of the mean size) in rev-vdW-DF2, 0.50 (55%) in r²SCAN+rVV10, 0.35 (39%) in optB88-vdW and 0.16 (18%) in RPBE. On average rev-vdW-DF2 put the 7 from the gas 0.56 eV (77%) too low, the 5 splittings on the surface 0.29 eV (31%) too low and the 3 recombinations 0.28 eV (22%) too high. In rev-vdW-DF2, 29 differences between them of over 0.2 eV (0.87 on average) were 58% off, and 86% had the right sign. So rev-vdW-DF2 missed our pass mark (0.2 eV and 25%, with differences under 50% off and 85% right in sign). RPBE met it. Trends between faces are barely tested. No measured case had a halogen, a precursor or a large ligand, or was on Mo or a silicide.", "In all 26 whole reactions that were checked against tabulated enthalpies (of metal halides, carbonyls and RuO₄), all four methods put the way from the gaseous precursor to the film too far uphill, by a mean 1.6 to 1.9 eV a molecule (47% to 57% of the mean size). Their spread doesn't show this error, and how it's shared among the steps is unknown.", "A random 162 steps were searched again on PET-MAD alone, about three times as hard and from another seed. In rev-vdW-DF2 its top was over 0.1 eV lower (about 14% of a typical barrier) in 24, and that much higher in 11. Only 10 of the lower ones were converged saddles that lead to the products, and those were at most 0.5 eV lower.", "As a test of the program alone, VASP made r²SCAN+rVV10 single points on the same structures for 1099 steps of smaller fragments without spin. Its barriers differed from our DFT code's by a mean 0.004 eV (0.6% of their mean size), and by at most 0.03."], "outcome": "The top is a saddle that was converged on DFT's forces, with a negative curvature along its mode. DFT relaxations from its two sides gave the structures before and after it. Those could stop at 0.05 eV/Å, so either may be a shelf and no true minimum. It's the highest point of a path of several stages, not all of which DFT followed.", "top_above_the_reactants_eV": {"rev-vdW-DF2": 1.42, "r²SCAN+rVV10": 1.46, "optB88-vdW": 1.45, "RPBE": 1.47, "range": "0.05 eV, 3% of their mean size (0.04 eV without RPBE)"}, "reaction_energy_eV": {"rev-vdW-DF2": 0.16, "r²SCAN+rVV10": 0.29, "optB88-vdW": 0.22, "RPBE": 0.46, "range": "0.30 eV, 106% of their mean size (0.13 eV without RPBE)", "signs": "agree"}, "rates": {"about": "By transition-state theory, at kT/h over the highest in free energy of the top and the two sides, with no tunnelling, diffusion or count of equivalent paths. Where two fragments meet, a constant is per site, and is to be multiplied by both coverages. The adsorbate's atoms vibrate harmonically on a rigid slab, with imaginary modes and those under 50 cm⁻¹ raised to that, which understates the entropy of what is loosely bound.", "°C": [200, 300, 400], "forward": {"rev-vdW-DF2_zero_point_change_to_the_top_eV": -0.09, "rev-vdW-DF2_prefactor_over_the_top_at_300_°C_per_s": "5.9e+12", "log10_rate_constant_per_s": {"rev-vdW-DF2": [-1.4, 1.1, 2.9], "r²SCAN+rVV10": [-1.9, 0.7, 2.6], "optB88-vdW": [-1.8, 0.8, 2.6], "RPBE": [-2.0, 0.6, 2.5], "range": [0.6, 0.5, 0.4], "range_without_RPBE": [0.5, 0.4, 0.3]}}, "backward": {"rev-vdW-DF2_zero_point_change_to_the_top_eV": -0.06, "rev-vdW-DF2_prefactor_over_the_top_at_300_°C_per_s": "1.3e+13", "log10_rate_constant_per_s": {"rev-vdW-DF2": [0.4, 2.6, 4.2], "r²SCAN+rVV10": [1.2, 3.3, 4.8], "optB88-vdW": [0.6, 2.9, 4.4], "RPBE": [3.0, 4.8, 6.1], "range": [2.6, 2.2, 1.9], "range_without_RPBE": [0.8, 0.7, 0.6]}}}, "in_rev-vdW-DF2": {"apart": {"Ti(CH3)Cp2*": "Ti to 1 Si", "Ti(CH3)(Cp)*": "Ti to 4 Si and 1 Ti; C to 1 Ti; H to 1 Ti", "(Cp)*": "C to 1 Ti (×5)"}, "along_the_path": {"before": {"eV_against_the_top_on_the_structures_mesh": -0.31, "parting_Ti1–C12_Å": 2.31, "bonded": "Ti to 2 Si and 1 Ti; C to 1 Si"}, "top": {"eV_against_the_top_on_the_structures_mesh": 0.0, "parting_Ti1–C12_Å": 2.58, "bonded": "Ti to 2 Si and 1 Ti; C to 1 Si (×2)"}, "after": {"eV_against_the_top_on_the_structures_mesh": -0.67, "parting_Ti1–C12_Å": 5.12, "bonded": "Ti to 3 Si and 1 Ti; C to 1 Si (×2)"}}, "at_the_top": {"bonds_to_the_slab_Å": {"Ti1–Si(s)": [2.82, 2.86], "Ti1–Ti(s)": [2.85], "C2–Si(s)": [1.93], "C6–Si(s)": [2.36]}, "own_bonds_Å": {"Ti1–C2": 2.64, "Ti1–H5": 2.1, "C6–C8": 1.45, "C8–C10": 1.38, "Ti1–C12": 2.58, "C10–C12": 1.46, "C6–C14": 1.43, "C12–C14": 1.41, "Ti1–C16": 2.35, "Ti1–C18": 2.42, "C16–C18": 1.42, "Ti1–C20": 2.45, "C18–C20": 1.41, "Ti1–C22": 2.39, "C20–C22": 1.42, "Ti1–C24": 2.34, "C16–C24": 1.42, "C22–C24": 1.43}, "bader_charge_e": -0.26, "bader_charges_e": {"Ti1": 1.35, "C2": -0.72, "C6": -0.23, "C8": -0.04, "C10": -0.07, "C12": -0.23, "C14": -0.07, "C16": -0.16, "C18": -0.13, "C20": -0.12, "C22": -0.16, "C24": -0.16}, "work_function_eV": {"clean": 4.68, "with_it": 4.12}, "d_band_centre_of_the_bonded_atoms_when_clean_eV": 1.13, "moment_of_the_cell_μB": 0.85, "largest_move_of_a_slab_atom_Å": 0.4, "wavenumbers_cm-1": "47i 45 60 67 85 97 104 111 119 142 152 179 193 228 286 287 314 350 504 583 585 586 591 623 673 707 733 742 790 798 805 815 819 822 830 851 868 879 907 968 1000 1006 1008 1038 1050 1051 1059 1104 1125 1229 1247 1266 1309 1315 1341 1356 1362 1394 1412 1422 1428 1454 2725 2948 3016 3041 3075 3093 3106 3117 3126 3130 3133 3142 3151", "structure_Å": "Ti1 0.00 0.00 1.81; C2 2.59 0.49 2.03; H3 3.46 -0.18 1.97; H4 2.87 1.40 2.58; H5 1.90 -0.09 2.70; C6 1.94 -3.77 2.41; H7 2.24 -4.81 2.26; C8 2.55 -2.91 3.41; H9 3.58 -2.99 3.76; C10 1.61 -2.00 3.84; H11 1.76 -1.24 4.61; C12 0.38 -2.21 3.09; H13 -0.62 -1.90 3.39; C14 0.59 -3.34 2.28; H15 -0.19 -3.84 1.69; C16 -0.18 2.17 2.71; H17 0.42 2.98 2.30; C18 0.16 1.34 3.82; H19 1.08 1.40 4.40; C20 -0.90 0.44 4.05; H21 -0.93 -0.32 4.83; C22 -1.91 0.69 3.08; H23 -2.86 0.18 3.00; C24 -1.46 1.77 2.26; H25 -2.02 2.22 1.45; Ti(s) 0.02 0.07 -1.03; Si(s) -2.17 -0.61 0.12; Si(s) 2.18 0.90 0.20; Si(s) 2.64 -3.56 0.17"}}, "notes": ["Whatever has over nine atoms other than H is in a wider cell than the rest. Each energy is taken against its own cell's clean slab."], "notes_on_the_results": {"doubts": ["(Cp)* moves an atom of the slab by 1.39 Å, so it doesn't simply lie on the face as that was cut."]}, "run_times": ["a search for a fragment's poses with the learned potential PET-MAD (121 atoms): 1,305 s on 16 vCPUs (Intel Xeon).", "a search for a step's saddles with the learned potential PET-MAD (121 atoms): 4,789 s on 16 vCPUs (Intel Xeon).", "rev-vdW-DF2 search for a saddle and its ends in our DFT code, with the learned potential PET-MAD choosing the steps (121 atoms): 1,381 s on 16 vCPUs (AMD EPYC).", "rev-vdW-DF2 relaxation of a slab in our DFT code (96 atoms): 48 s on 16 vCPUs (AMD EPYC).", "rev-vdW-DF2 single point on a slab in our DFT code, with a search for lower electronic states, 3 runs (96 to 121 atoms): 31 to 215 s each on 16 vCPUs (AMD EPYC).", "r²SCAN+rVV10 single point on a slab in our DFT code, with a search for lower electronic states, 2 runs (96 to 121 atoms): 117 to 334 s each on 16 vCPUs (AMD EPYC).", "optB88-vdW single point on a slab in our DFT code, with a search for lower electronic states, 2 runs (96 to 121 atoms): 30 to 161 s each on 16 vCPUs (AMD EPYC).", "RPBE single point on a slab in our DFT code, with a search for lower electronic states, 2 runs (96 to 121 atoms): 22 to 117 s each on 16 vCPUs (AMD EPYC).", "searches for saddles and their ends with a learned potential, and not DFT (121 atoms): 15 s on one shared H100.", "rev-vdW-DF2 force constants of an adsorbate by finite differences in our DFT code, 5 runs (121 atoms): 833 to 3,947 s each on 16 vCPUs (AMD EPYC, Intel Xeon)."]}